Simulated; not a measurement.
{"material": "TiNi on AlGaN₂(10-10)", "family": "contacts to nitride semiconductors", "design": {"semiconductor": "AlGaN2", "face": "(10-10)", "contact": "TiNi"}, "name": "TiNi on AlGaN₂(10-10)", "semiconductor": "AlGaN2", "semiconductor_face": "(10-10)", "contact": "TiNi", "contact_structure": "relaxed from COD 9010010", "contact_space_group": "P2_1/m", "spin": "none, so any magnetic order is left out", "terminating_element": null, "segregated_element": null, "method": "Periodic cells of alternating semiconductor and contact, each with two interfaces and its own orientation of the contact, which takes the strain. The learned potential PET-MAD chose each cell's endings and arrangement. Our DFT code then relaxed all but the semiconductor's middle in r²SCAN (PAW, 480 eV). A barrier joins r²SCAN's Fermi level to the bulk's HSE06 band edges through the electrostatic potential in that middle, with spin–orbit coupling in the valence edge. It is the named face's, and the interface energy is the mean of that face's and the opposite one's. The interface energy is against the bulk semiconductor and the strained contact, whose strain energy is the learned potential's, at the chemical potentials given, which are in the middle of any range that is left free, and against the pure element for any added atoms. That with no reservoir has each cell at the potentials that favour it least, of those that the two crystals allow with the difference between the two mixed elements held as given. A relaxation has settled once its forces are under 0.12 eV/Å and the next step promises under 0.03 eV, or once they are under 0.35 eV/Å and two steps have gained under 0.03 eV.", "check_against_measurements": {"summary": "This method failed its comparison with measurements on such contacts. Against published electron barriers of 13 contacts on GaN and AlN, it was 1.16 eV off (root mean square), though studies of n-type and p-type layers differ by more than that among themselves. Within one study, the difference between two contacts was 1.00 eV off, which is worse than the 0.42 eV of predicting none. AlGaN₂, BN, most compounds and interface energies are unchecked. That comparison came before the search was made to favour stoichiometric faces, and a rerun of most of its cases was still worse than predicting none. The calculated gaps of GaN and AlN are 3.15 and 5.61 eV, against a measured 3.43 (Liu et al., MRS Proceedings) and 6.02 (Physical Review B 82, 075208, 2010). So these values are this method's, and aren't known to be a real contact's.", "properties": {}}, "notes": ["this face is nonpolar, but the ordered crystal's two sides differ, so the barrier is one side's, and is rough, as the potential's slope in the semiconductor's middle is followed in a straight line to the face", "every interface is clean and at 0 K; the search lets the outer 3 to 4 Å of each crystal mix, which for a reactive metal can take up most or all of the contact, as that may be only 11 Å thick", "the search is short and can miss the lowest arrangement, and the barriers have no image lowering or band bending", "the k-mesh is shifted to leave out the zone's centre, so states at a band's very edge aren't sampled; a negative barrier means that the Fermi level lies in the band, and its size is rough", "VASP supplied the band edges' small steps from the k-mesh to the true extrema, and the spin–orbit shift", "the two mixed elements' chemical potentials differ as the energies of formation of AlN and GaN do, or as nearly as the contact allows", "in choosing the cells, any more or less N than a stoichiometric face has was priced at whichever end of the semiconductor's range of chemical potentials favours it least", "AlGaN₂ is an ordered crystal, which stands for the alloy with equal parts"], "caution": "Some of these results are doubtful; see the notes after them.", "electron_barrier_eV": 1.8, "hole_barrier_eV": 2.38, "hse06_band_gap_eV": 4.18, "interface_energy_J_per_m2": -0.42, "interface_energy_with_no_reservoir_J_per_m2": 0.14, "values_are": "means over the cells", "cells_without_a_result": 0, "barrier_standard_error_eV": 0.19, "barrier_standard_error_is": "from these cells' scatter", "chemical_potentials_against_the_elements_eV": {"Al": -2.6, "Ga": -0.65, "N": -0.65, "Ti": -0.41, "Ni": -0.41}, "cells": [{"contact_face": "(10-1)", "contact_strains_percent": [5.5, 4.0], "area_angstrom2": 64.1, "formula": "Al32Ga32N70Ni24Ti29", "electron_barrier_eV": 1.62, "hole_barrier_eV": 2.57, "interface_energy_J_per_m2": -0.72, "rough_electron_barrier_at_the_opposite_face_eV": 1.38, "k_mesh": [6, 2, 1], "largest_force_eV_per_angstrom": 0.08, "relaxation_settled": true, "thickest_mixed_layer_angstrom": 2.1, "contact_atoms": 53, "contact_atoms_over_3.6_angstrom_from_the_semiconductors": 22, "structure_from_the_learned_potential": {"lattice_angstrom": [[0.0, 5.098, 0.0], [-12.582, 0.0, 0.0], [-2.031, 1.739, 34.415]], "species": ["Ni", "Ti", "Ti", "Ti", "Ni", "Ni", "Ni", "Ni", "Ni", "Ti", "Ti", "Ti", "Ti", "Ti", "Ti", "Ga", "Ga", "N", "N", "N", "N", "N", "N", "Al", "Al", "N", "N", "Al", "Al", "Ga", "N", "N", "N", "Ga", "Ga", "N", "Ga", "Al", "N", "Al", "N", "Al", "N", "Al", "N", "Ga", "N", "Ga", "N", "Ga", "N", "Ga", "N", "Al", "N", "Al", "N", "Al", "N", "Al", "N", "Ga", "N", "Ga", "N", "Ga", "N", "Ga", "N", "Al", "N", "Al", "N", "Al", "N", "Al", "N", "Ga", "N", "Ga", "N", "Ga", "N", "Ga", "N", "Al", "N", "Al", "N", "Al", "N", "Al", "N", "Ga", "N", "Ga", "N", "Ga", "N", "Ga", "N", "Al", "N", "Al", "N", "Al", "N", "Al", "N", "Ga", "N", "Ga", "N", "Ga", "N", "Ga", "N", "Al", "Al", "Al", "Al", "N", "N", "N", "N", "N", "N", "N", "Ga", "Ga", "N", "Ga", "Ga", "Al", "Al", "Al", "N", "Al", "N", "N", "N", "N", "N", "N", "N", "Ti", "Ga", "Ga", "Ti", "Ti", "Ti", "N", "Ti", "N", "Ni", "Ni", "Ni", "Ni", "Ni", "Ni", "Ti", "Ti", "Ti", "Ti", "Ti", "Ti", "Ni", "Ni", "Ni", "Ni", "Ni", "Ni", "Ti", "Ti", "Ti", "Ti", "Ti", "Ti", "Ni", "Ni", "Ni", "Ni", "Ni", "Ni", "Ti", "Ti", "Ti"], "cartesian_positions_angstrom": [[-3.115, 0.281, -13.614], [-7.532, 1.973, -13.615], [-11.332, 1.999, -13.633], [-3.128, 2.63, -13.131], [-11.346, 4.502, -13.302], [-7.529, 4.485, -13.265], [-5.78, 3.042, -12.317], [-0.52, 3.039, -12.353], [-9.443, 3.066, -12.393], [-9.443, 0.408, -11.626], [-6.194, 0.414, -11.479], [-0.108, 0.411, -11.512], [-3.149, 4.909, -11.281], [-7.757, 2.744, -10.667], [-11.133, 2.74, -10.674], [-1.745, 2.532, -10.477], [-4.541, 2.53, -10.465], [-7.824, 0.755, -10.411], [-11.065, 0.753, -10.421], [-1.639, 0.507, -10.31], [-4.646, 0.512, -10.301], [-11.022, 3.267, -8.755], [-7.851, 3.268, -8.748], [-7.857, 0.073, -8.621], [-11.018, 0.073, -8.628], [-1.592, 3.167, -8.626], [-4.697, 3.168, -8.617], [-1.577, 5.056, -8.523], [-4.71, 5.056, -8.517], [-9.438, 2.591, -7.785], [-9.439, 0.622, -7.74], [0.008, 0.583, -7.701], [-6.299, 0.583, -7.699], [-12.578, 2.543, -7.74], [-6.294, 2.544, -7.737], [-3.143, 0.548, -7.656], [-3.143, 2.499, -7.674], [-6.294, 0.007, -5.876], [-6.296, 3.209, -5.932], [-3.144, -0.007, -5.851], [-3.145, 3.205, -5.894], [-12.577, 0.007, -5.877], [-12.577, 3.209, -5.934], [-9.436, 0.021, -5.899], [-9.437, 3.218, -5.961], [-7.864, 2.55, -4.994], [-7.864, 0.584, -4.994], [-4.718, 2.55, -4.994], [-4.718, 0.584, -4.994], [-1.573, 2.55, -4.994], [-1.573, 0.584, -4.994], [-11.009, 2.55, -4.994], [-11.009, 0.584, -4.994], [-4.718, 0.012, -3.178], [-4.718, 3.217, -3.178], [-1.573, 0.012, -3.178], [-1.573, 3.217, -3.178], [-11.009, 0.012, -3.178], [-11.009, 3.217, -3.178], [-7.864, 0.012, -3.178], [-7.864, 3.217, -3.178], [-6.291, 2.55, -2.27], [-6.291, 0.584, -2.27], [-3.145, 2.55, -2.27], [-3.145, 0.584, -2.27], [-12.582, 2.55, -2.27], [-12.582, 0.584, -2.27], [-9.436, 2.55, -2.27], [-9.436, 0.584, -2.27], [-3.145, 0.012, -0.454], [-3.145, 3.217, -0.454], [-12.582, 0.012, -0.454], [-12.582, 3.217, -0.454], [-9.436, 0.012, -0.454], [-9.436, 3.217, -0.454], [-6.291, 0.012, -0.454], [-6.291, 3.217, -0.454], [-4.718, 2.55, 0.454], [-4.718, 0.584, 0.454], [-1.573, 2.55, 0.454], [-1.573, 0.584, 0.454], [-11.009, 2.55, 0.454], [-11.009, 0.584, 0.454], [-7.864, 2.55, 0.454], [-7.864, 0.584, 0.454], [-1.573, 0.012, 2.27], [-1.573, 3.217, 2.27], [-11.009, 0.012, 2.27], [-11.009, 3.217, 2.27], [-7.864, 0.012, 2.27], [-7.864, 3.217, 2.27], [-4.718, 0.012, 2.27], [-4.718, 3.217, 2.27], [-3.145, 2.55, 3.178], [-3.145, 0.584, 3.178], [-12.582, 2.55, 3.178], [-12.582, 0.584, 3.178], [-9.436, 2.55, 3.178], [-9.436, 0.584, 3.178], [-6.291, 2.55, 3.178], [-6.291, 0.584, 3.178], [-12.582, 0.012, 4.994], [-12.582, 3.217, 4.994], [-9.436, 0.012, 4.994], [-9.436, 3.217, 4.994], [-6.291, 0.012, 4.994], [-6.291, 3.217, 4.994], [-3.145, 0.012, 4.994], [-3.145, 3.217, 4.994], [-1.577, 2.558, 5.905], [-1.575, 0.588, 5.926], [-11.01, 2.551, 5.87], [-11.016, 0.595, 5.874], [-7.857, 2.547, 5.882], [-7.857, 0.588, 5.878], [-4.719, 2.556, 5.918], [-4.716, 0.583, 5.932], [-11.02, 5.113, 7.646], [-7.837, 5.096, 7.654], [-1.58, 5.12, 7.733], [-4.722, 5.108, 7.742], [-11.019, 3.226, 7.701], [-7.845, 3.208, 7.713], [-1.584, 3.223, 7.765], [-4.72, 3.208, 7.781], [-9.43, 0.595, 8.474], [-12.562, 0.605, 8.612], [-6.312, 0.569, 8.636], [-9.431, 2.543, 8.559], [-12.567, 2.569, 8.604], [-3.145, 0.588, 8.684], [-3.155, 2.557, 8.681], [-6.308, 2.535, 8.68], [-9.444, 5.12, 10.207], [-12.453, 0.11, 10.415], [-6.382, 5.08, 10.426], [-9.446, 3.233, 10.376], [-3.161, 5.144, 10.492], [-12.529, 3.28, 10.495], [-6.351, 3.188, 10.535], [-3.144, 3.233, 10.586], [-10.861, 0.761, 11.201], [-1.478, 0.669, 11.306], [-4.798, 0.59, 11.293], [-7.988, 0.546, 11.266], [-1.505, 2.641, 11.468], [-7.886, 2.539, 11.56], [-4.797, 2.631, 11.597], [-10.891, 2.67, 11.513], [-9.167, 0.295, 12.868], [-1.232, 0.272, 13.263], [-10.367, 3.872, 13.01], [-4.938, 0.277, 13.195], [-3.08, 5.144, 13.594], [-9.133, 2.696, 13.722], [-0.945, 2.762, 13.848], [-5.17, 2.784, 13.954], [-11.524, 1.277, 14.6], [-7.203, 1.256, 14.358], [-3.1, 1.186, 15.039], [-11.424, 3.805, 14.596], [-7.186, 3.817, 14.776], [-3.081, 3.57, 14.781], [-9.262, 1.322, 15.749], [-0.884, 1.43, 15.962], [-5.327, 1.399, 15.977], [-9.282, 3.884, 16.247], [-0.993, 3.965, 16.258], [-5.181, 3.976, 16.323], [-11.375, 2.51, 16.905], [-3.142, 2.502, 17.121], [-7.246, 2.516, 16.973], [-11.366, 5.021, 17.219], [-3.101, 5.016, 17.436], [-7.281, 5.01, 17.502], [-9.295, 2.511, 18.32], [-1.005, 2.594, 18.366], [-5.212, 2.806, 18.504], [-9.342, 5.083, 18.727], [-0.965, 5.132, 18.659], [-5.176, 5.286, 18.929], [-11.441, 3.734, 19.233], [-3.146, 3.764, 19.635], [-7.197, 3.784, 19.713], [-11.456, 1.195, 19.792], [-2.99, 1.198, 20.072], [-7.343, 1.212, 20.141]]}, "structure_relaxed_in_r2scan": {"lattice_angstrom": [[0.0, 5.098, 0.0], [-12.582, 0.0, 0.0], [-1.978, 1.677, 34.362]], "species": ["Ni", "Ti", "Ti", "Ti", "Ni", "Ni", "Ni", "Ni", "Ni", "Ti", "Ti", "Ti", "Ti", "Ti", "Ti", "Ga", "Ga", "N", "N", "N", "N", "N", "N", "Al", "Al", "N", "N", "Al", "Al", "Ga", "N", "N", "N", "Ga", "Ga", "N", "Ga", "Al", "N", "Al", "N", "Al", "N", "Al", "N", "Ga", "N", "Ga", "N", "Ga", "N", "Ga", "N", "Al", "N", "Al", "N", "Al", "N", "Al", "N", "Ga", "N", "Ga", "N", "Ga", "N", "Ga", "N", "Al", "N", "Al", "N", "Al", "N", "Al", "N", "Ga", "N", "Ga", "N", "Ga", "N", "Ga", "N", "Al", "N", "Al", "N", "Al", "N", "Al", "N", "Ga", "N", "Ga", "N", "Ga", "N", "Ga", "N", "Al", "N", "Al", "N", "Al", "N", "Al", "N", "Ga", "N", "Ga", "N", "Ga", "N", "Ga", "N", "Al", "Al", "Al", "Al", "N", "N", "N", "N", "N", "N", "N", "Ga", "Ga", "N", "Ga", "Ga", "Al", "Al", "Al", "N", "Al", "N", "N", "N", "N", "N", "N", "N", "Ti", "Ga", "Ga", "Ti", "Ti", "Ti", "N", "Ti", "N", "Ni", "Ni", "Ni", "Ni", "Ni", "Ni", "Ti", "Ti", "Ti", "Ti", "Ti", "Ti", "Ni", "Ni", "Ni", "Ni", "Ni", "Ni", "Ti", "Ti", "Ti", "Ti", "Ti", "Ti", "Ni", "Ni", "Ni", "Ni", "Ni", "Ni", "Ti", "Ti", "Ti"], "cartesian_positions_angstrom": [[-3.115, 0.27, -13.614], [-7.521, 2.012, -13.571], [-11.333, 2.024, -13.581], [-3.134, 2.644, -13.139], [-11.337, 4.525, -13.279], [-7.525, 4.522, -13.272], [-5.763, 3.062, -12.329], [-0.531, 3.057, -12.356], [-9.435, 3.064, -12.415], [-9.439, 0.404, -11.611], [-6.207, 0.436, -11.473], [-0.089, 0.436, -11.487], [-3.147, 4.948, -11.292], [-7.776, 2.787, -10.678], [-11.103, 2.79, -10.686], [-1.736, 2.558, -10.482], [-4.548, 2.557, -10.473], [-7.823, 0.744, -10.406], [-11.056, 0.743, -10.412], [-1.645, 0.532, -10.3], [-4.643, 0.534, -10.295], [-11.026, 3.262, -8.727], [-7.847, 3.263, -8.722], [-7.86, 0.065, -8.634], [-11.014, 0.064, -8.638], [-1.593, 3.177, -8.607], [-4.695, 3.178, -8.601], [-1.58, 5.063, -8.534], [-4.71, 5.063, -8.531], [-9.438, 2.588, -7.798], [-9.438, 0.623, -7.728], [0.009, 0.587, -7.694], [-6.3, 0.587, -7.692], [-12.574, 2.545, -7.753], [-6.298, 2.545, -7.751], [-3.144, 0.56, -7.646], [-3.143, 2.51, -7.681], [-6.296, 0.007, -5.891], [-6.295, 3.209, -5.917], [-3.145, -0.004, -5.863], [-3.145, 3.207, -5.877], [-12.576, 0.007, -5.892], [-12.578, 3.209, -5.918], [-9.437, 0.021, -5.915], [-9.436, 3.216, -5.943], [-7.864, 2.55, -4.994], [-7.864, 0.584, -4.994], [-4.718, 2.55, -4.994], [-4.718, 0.584, -4.994], [-1.573, 2.55, -4.994], [-1.573, 0.584, -4.994], [-11.009, 2.55, -4.994], [-11.009, 0.584, -4.994], [-4.718, 0.012, -3.178], [-4.718, 3.217, -3.178], [-1.573, 0.012, -3.178], [-1.573, 3.217, -3.178], [-11.009, 0.012, -3.178], [-11.009, 3.217, -3.178], [-7.864, 0.012, -3.178], [-7.864, 3.217, -3.178], [-6.291, 2.55, -2.27], [-6.291, 0.584, -2.27], [-3.145, 2.55, -2.27], [-3.145, 0.584, -2.27], [-12.582, 2.55, -2.27], [-12.582, 0.584, -2.27], [-9.436, 2.55, -2.27], [-9.436, 0.584, -2.27], [-3.145, 0.012, -0.454], [-3.145, 3.217, -0.454], [-12.582, 0.012, -0.454], [-12.582, 3.217, -0.454], [-9.436, 0.012, -0.454], [-9.436, 3.217, -0.454], [-6.291, 0.012, -0.454], [-6.291, 3.217, -0.454], [-4.718, 2.55, 0.454], [-4.718, 0.584, 0.454], [-1.573, 2.55, 0.454], [-1.573, 0.584, 0.454], [-11.009, 2.55, 0.454], [-11.009, 0.584, 0.454], [-7.864, 2.55, 0.454], [-7.864, 0.584, 0.454], [-1.573, 0.012, 2.27], [-1.573, 3.217, 2.27], [-11.009, 0.012, 2.27], [-11.009, 3.217, 2.27], [-7.864, 0.012, 2.27], [-7.864, 3.217, 2.27], [-4.718, 0.012, 2.27], [-4.718, 3.217, 2.27], [-3.145, 2.55, 3.178], [-3.145, 0.584, 3.178], [-12.582, 2.55, 3.178], [-12.582, 0.584, 3.178], [-9.436, 2.55, 3.178], [-9.436, 0.584, 3.178], [-6.291, 2.55, 3.178], [-6.291, 0.584, 3.178], [-12.582, 0.012, 4.994], [-12.582, 3.217, 4.994], [-9.436, 0.012, 4.994], [-9.436, 3.217, 4.994], [-6.291, 0.012, 4.994], [-6.291, 3.217, 4.994], [-3.145, 0.012, 4.994], [-3.145, 3.217, 4.994], [-1.579, 2.556, 5.921], [-1.577, 0.59, 5.908], [-11.011, 2.551, 5.887], [-11.016, 0.596, 5.862], [-7.859, 2.548, 5.9], [-7.858, 0.59, 5.871], [-4.72, 2.555, 5.935], [-4.717, 0.585, 5.919], [-11.027, 5.119, 7.655], [-7.851, 5.104, 7.672], [-1.597, 5.123, 7.732], [-4.729, 5.114, 7.752], [-11.029, 3.229, 7.693], [-7.858, 3.213, 7.708], [-1.598, 3.224, 7.753], [-4.73, 3.212, 7.773], [-9.442, 0.605, 8.476], [-12.582, 0.61, 8.576], [-6.318, 0.58, 8.622], [-9.447, 2.55, 8.589], [-12.579, 2.568, 8.62], [-3.155, 0.598, 8.669], [-3.165, 2.565, 8.711], [-6.321, 2.542, 8.694], [-9.483, 5.141, 10.245], [-12.488, 0.116, 10.397], [-6.388, 5.101, 10.446], [-9.487, 3.256, 10.366], [-3.172, 5.159, 10.508], [-12.548, 3.285, 10.462], [-6.376, 3.205, 10.516], [-3.157, 3.247, 10.575], [-10.924, 0.815, 11.13], [-1.493, 0.69, 11.278], [-4.805, 0.618, 11.283], [-7.995, 0.583, 11.234], [-1.505, 2.66, 11.465], [-7.929, 2.581, 11.55], [-4.822, 2.661, 11.602], [-10.944, 2.678, 11.54], [-8.998, 0.29, 12.925], [-1.184, 0.263, 13.225], [-10.284, 3.926, 12.974], [-4.908, 0.296, 13.203], [-3.045, 5.147, 13.531], [-9.08, 2.709, 13.714], [-0.862, 2.817, 13.789], [-5.112, 2.823, 13.946], [-11.423, 1.317, 14.554], [-7.146, 1.226, 14.434], [-3.007, 1.263, 14.921], [-11.338, 3.866, 14.535], [-7.126, 3.789, 14.738], [-3.022, 3.65, 14.783], [-9.225, 1.335, 15.739], [-0.799, 1.416, 15.86], [-5.227, 1.395, 15.947], [-9.244, 3.866, 16.228], [-0.92, 3.946, 16.254], [-5.131, 3.965, 16.331], [-11.352, 2.505, 16.915], [-3.043, 2.516, 17.053], [-7.197, 2.488, 16.95], [-11.326, 4.996, 17.195], [-3.017, 5.046, 17.387], [-7.229, 4.988, 17.425], [-9.245, 2.54, 18.297], [-0.966, 2.596, 18.322], [-5.134, 2.751, 18.457], [-9.29, 5.066, 18.707], [-0.91, 5.095, 18.672], [-5.119, 5.223, 18.843], [-11.392, 3.72, 19.226], [-3.063, 3.73, 19.55], [-7.156, 3.726, 19.616], [-11.409, 1.195, 19.767], [-2.925, 1.136, 20.037], [-7.29, 1.132, 20.081]]}}, {"contact_face": "(10-1)", "contact_strains_percent": [5.5, 4.0], "area_angstrom2": 64.1, "formula": "Al33Ga36N74Ni24Ti28", "electron_barrier_eV": 1.6, "hole_barrier_eV": 2.58, "interface_energy_J_per_m2": -0.38, "rough_electron_barrier_at_the_opposite_face_eV": 1.28, "k_mesh": [6, 2, 1], "largest_force_eV_per_angstrom": 0.078, "relaxation_settled": true, "thickest_mixed_layer_angstrom": 2.4, "contact_atoms": 52, "contact_atoms_over_3.6_angstrom_from_the_semiconductors": 20, "structure_from_the_learned_potential": {"lattice_angstrom": [[0.0, 5.098, 0.0], [-12.582, 0.0, 0.0], [-0.505, 0.787, 35.838]], "species": ["Ti", "Ti", "Ti", "Ni", "Ni", "Ni", "Ni", "Ni", "Ni", "N", "Ti", "Ti", "Ti", "Ti", "Ti", "Ti", "Al", "N", "N", "N", "N", "N", "N", "Ga", "N", "N", "Ga", "Ga", "Ga", "Al", "N", "Al", "Al", "N", "Al", "N", "N", "N", "N", "N", "N", "Ga", "Ga", "Ga", "Ga", "Al", "N", "Al", "N", "Al", "N", "Al", "N", "Ga", "N", "Ga", "N", "Ga", "N", "Ga", "N", "Al", "N", "Al", "N", "Al", "N", "Al", "N", "Ga", "N", "Ga", "N", "Ga", "N", "Ga", "N", "Al", "N", "Al", "N", "Al", "N", "Al", "N", "Ga", "N", "Ga", "N", "Ga", "N", "Ga", "N", "Al", "N", "Al", "N", "Al", "N", "Al", "N", "Ga", "N", "Ga", "N", "Ga", "N", "Ga", "N", "Al", "N", "Al", "N", "Al", "N", "Al", "N", "Ga", "N", "Ga", "N", "Ga", "N", "Ga", "N", "Al", "Al", "Al", "Al", "N", "N", "N", "N", "N", "N", "Ga", "N", "Ga", "N", "Ga", "Ga", "Al", "Al", "Al", "N", "Al", "N", "N", "N", "N", "N", "N", "N", "Ga", "Ga", "Ga", "Ti", "Ga", "Ti", "Ti", "Ti", "Ni", "Ni", "Ni", "N", "Ni", "Ni", "Ti", "Ti", "Ti", "Ni", "Ti", "Ti", "Ti", "Ni", "Ni", "Ni", "Ni", "Ni", "Ni", "Ti", "Ti", "Ti", "Ti", "Ti", "Ti", "Ni", "Ni", "Ni", "Ni", "Ni", "Ni", "Ti", "Ti", "Ti"], "cartesian_positions_angstrom": [[-7.802, 0.763, -14.499], [-12.126, 1.507, -14.699], [-3.589, 1.435, -14.74], [-7.83, 3.392, -15.18], [-12.112, 4.045, -14.249], [-3.553, 3.987, -14.36], [-5.504, 0.337, -13.747], [-10.173, 0.373, -13.662], [-1.571, 0.437, -13.657], [-7.822, 2.499, -13.579], [-9.672, 2.817, -13.284], [-5.979, 2.857, -13.218], [-1.643, 2.882, -12.973], [-0.043, 5.108, -11.662], [-3.176, 5.116, -11.637], [-9.487, 0.079, -11.411], [-6.214, 5.155, -11.437], [-0.146, 3.188, -11.419], [-3.035, 3.197, -11.407], [-9.493, 3.205, -11.349], [-6.214, 3.229, -11.324], [-7.802, 0.614, -10.495], [-1.591, 0.565, -10.444], [-7.825, 2.577, -10.483], [-11.086, 0.606, -10.429], [-4.673, 0.603, -10.432], [-11.125, 2.583, -10.473], [-4.635, 2.561, -10.44], [-1.586, 2.507, -10.288], [-7.846, 5.108, -8.633], [-7.862, 3.214, -8.676], [-1.578, 5.086, -8.599], [-4.701, 5.1, -8.61], [-11.036, 3.204, -8.665], [-11.031, 5.098, -8.597], [-4.694, 3.208, -8.644], [-1.575, 3.202, -8.559], [-9.436, 0.579, -7.752], [-6.286, 0.581, -7.737], [-0.008, 0.574, -7.712], [-3.14, 0.576, -7.71], [-9.436, 2.548, -7.743], [-6.289, 2.547, -7.731], [-12.569, 2.531, -7.676], [-3.162, 2.531, -7.671], [-6.29, 0.009, -5.894], [-6.291, 3.211, -5.928], [-3.145, 0.007, -5.878], [-3.147, 3.216, -5.896], [-12.583, 0.007, -5.876], [-12.579, 3.216, -5.901], [-9.433, 0.009, -5.898], [-9.439, 3.21, -5.936], [-7.864, 2.55, -4.994], [-7.864, 0.584, -4.994], [-4.718, 2.55, -4.994], [-4.718, 0.584, -4.994], [-1.573, 2.55, -4.994], [-1.573, 0.584, -4.994], [-11.009, 2.55, -4.994], [-11.009, 0.584, -4.994], [-4.718, 0.012, -3.178], [-4.718, 3.217, -3.178], [-1.573, 0.012, -3.178], [-1.573, 3.217, -3.178], [-11.009, 0.012, -3.178], [-11.009, 3.217, -3.178], [-7.864, 0.012, -3.178], [-7.864, 3.217, -3.178], [-6.291, 2.55, -2.27], [-6.291, 0.584, -2.27], [-3.145, 2.55, -2.27], [-3.145, 0.584, -2.27], [-12.582, 2.55, -2.27], [-12.582, 0.584, -2.27], [-9.436, 2.55, -2.27], [-9.436, 0.584, -2.27], [-3.145, 0.012, -0.454], [-3.145, 3.217, -0.454], [-12.582, 0.012, -0.454], [-12.582, 3.217, -0.454], [-9.436, 0.012, -0.454], [-9.436, 3.217, -0.454], [-6.291, 0.012, -0.454], [-6.291, 3.217, -0.454], [-4.718, 2.55, 0.454], [-4.718, 0.584, 0.454], [-1.573, 2.55, 0.454], [-1.573, 0.584, 0.454], [-11.009, 2.55, 0.454], [-11.009, 0.584, 0.454], [-7.864, 2.55, 0.454], [-7.864, 0.584, 0.454], [-1.573, 0.012, 2.27], [-1.573, 3.217, 2.27], [-11.009, 0.012, 2.27], [-11.009, 3.217, 2.27], [-7.864, 0.012, 2.27], [-7.864, 3.217, 2.27], [-4.718, 0.012, 2.27], [-4.718, 3.217, 2.27], [-3.145, 2.55, 3.178], [-3.145, 0.584, 3.178], [-12.582, 2.55, 3.178], [-12.582, 0.584, 3.178], [-9.436, 2.55, 3.178], [-9.436, 0.584, 3.178], [-6.291, 2.55, 3.178], [-6.291, 0.584, 3.178], [-12.582, 0.012, 4.994], [-12.582, 3.217, 4.994], [-9.436, 0.012, 4.994], [-9.436, 3.217, 4.994], [-6.291, 0.012, 4.994], [-6.291, 3.217, 4.994], [-3.145, 0.012, 4.994], [-3.145, 3.217, 4.994], [-1.575, 2.552, 5.881], [-1.574, 0.592, 5.888], [-11.003, 2.552, 5.893], [-11.005, 0.589, 5.892], [-7.863, 2.557, 5.921], [-7.862, 0.585, 5.92], [-4.723, 2.556, 5.901], [-4.722, 0.59, 5.903], [-1.577, 5.109, 7.67], [-10.983, 5.105, 7.677], [-4.739, 5.113, 7.697], [-7.854, 5.109, 7.727], [-1.581, 3.222, 7.712], [-10.998, 3.214, 7.73], [-4.731, 3.219, 7.741], [-7.866, 3.211, 7.774], [-12.573, 0.594, 8.544], [-3.149, 0.603, 8.573], [-0.004, 2.546, 8.58], [-9.436, 0.581, 8.629], [-3.148, 2.56, 8.611], [-6.283, 0.586, 8.658], [-6.288, 2.556, 8.688], [-9.446, 2.549, 8.684], [-12.514, 5.118, 10.286], [-3.199, 5.147, 10.328], [-9.431, 5.097, 10.41], [-0.025, 3.199, 10.414], [-6.275, 5.117, 10.462], [-3.154, 3.221, 10.459], [-6.277, 3.228, 10.535], [-9.488, 3.213, 10.542], [-1.551, 0.231, 11.208], [-11.018, 0.598, 11.263], [-7.868, 0.6, 11.306], [-4.681, 0.619, 11.32], [-7.87, 2.668, 11.526], [-4.721, 2.667, 11.574], [-11.086, 2.606, 11.567], [-1.568, 3.352, 11.569], [-1.294, 0.863, 13.014], [-11.177, 0.12, 13.141], [-4.306, 0.467, 13.222], [-7.983, 0.539, 13.224], [-12.577, 2.961, 13.668], [-4.172, 3.036, 13.91], [-8.087, 2.994, 13.897], [-9.456, 4.556, 13.964], [-6.146, 4.686, 14.596], [-2.229, 4.539, 14.592], [-10.372, 2.858, 14.766], [-6.13, 2.163, 14.915], [-2.148, 2.156, 14.967], [-10.371, 0.511, 15.372], [-4.141, 4.63, 15.987], [-12.662, 4.672, 15.716], [-8.225, 4.604, 15.941], [-4.125, 2.07, 16.49], [-12.413, 2.137, 16.252], [-8.395, 2.037, 16.359], [-2.003, 3.48, 17.055], [-10.428, 3.676, 17.14], [-6.237, 3.497, 17.1], [-1.972, 0.912, 17.524], [-10.501, 1.206, 17.575], [-6.23, 0.998, 17.52], [-4.071, 3.428, 18.517], [-12.567, 3.469, 18.426], [-8.329, 3.273, 18.513], [-4.102, 0.913, 18.908], [-12.535, 0.976, 19.003], [-8.356, 0.802, 18.889], [-2.034, 2.31, 19.581], [-10.402, 2.398, 19.796], [-6.264, 2.317, 19.691], [-2.006, -0.25, 20.15], [-10.622, -0.156, 20.044], [-6.058, -0.213, 19.99]]}, "structure_relaxed_in_r2scan": {"lattice_angstrom": [[0.0, 5.098, 0.0], [-12.582, 0.0, 0.0], [-0.496, 0.807, 35.751]], "species": ["Ti", "Ti", "Ti", "Ni", "Ni", "Ni", "Ni", "Ni", "Ni", "N", "Ti", "Ti", "Ti", "Ti", "Ti", "Ti", "Al", "N", "N", "N", "N", "N", "N", "Ga", "N", "N", "Ga", "Ga", "Ga", "Al", "N", "Al", "Al", "N", "Al", "N", "N", "N", "N", "N", "N", "Ga", "Ga", "Ga", "Ga", "Al", "N", "Al", "N", "Al", "N", "Al", "N", "Ga", "N", "Ga", "N", "Ga", "N", "Ga", "N", "Al", "N", "Al", "N", "Al", "N", "Al", "N", "Ga", "N", "Ga", "N", "Ga", "N", "Ga", "N", "Al", "N", "Al", "N", "Al", "N", "Al", "N", "Ga", "N", "Ga", "N", "Ga", "N", "Ga", "N", "Al", "N", "Al", "N", "Al", "N", "Al", "N", "Ga", "N", "Ga", "N", "Ga", "N", "Ga", "N", "Al", "N", "Al", "N", "Al", "N", "Al", "N", "Ga", "N", "Ga", "N", "Ga", "N", "Ga", "N", "Al", "Al", "Al", "Al", "N", "N", "N", "N", "N", "N", "Ga", "N", "Ga", "N", "Ga", "Ga", "Al", "Al", "Al", "N", "Al", "N", "N", "N", "N", "N", "N", "N", "Ga", "Ga", "Ga", "Ti", "Ga", "Ti", "Ti", "Ti", "Ni", "Ni", "Ni", "N", "Ni", "Ni", "Ti", "Ti", "Ti", "Ni", "Ti", "Ti", "Ti", "Ni", "Ni", "Ni", "Ni", "Ni", "Ni", "Ti", "Ti", "Ti", "Ti", "Ti", "Ti", "Ni", "Ni", "Ni", "Ni", "Ni", "Ni", "Ti", "Ti", "Ti"], "cartesian_positions_angstrom": [[-7.836, 0.789, -14.536], [-12.132, 1.451, -14.66], [-3.614, 1.388, -14.684], [-7.857, 3.445, -15.104], [-12.154, 4.003, -14.201], [-3.54, 3.958, -14.337], [-5.535, 0.324, -13.754], [-10.209, 0.372, -13.646], [-1.58, 0.461, -13.636], [-7.839, 2.469, -13.557], [-9.702, 2.799, -13.276], [-5.995, 2.844, -13.232], [-1.646, 2.884, -12.998], [-0.052, 5.157, -11.675], [-3.134, 5.156, -11.621], [-9.516, 0.098, -11.42], [-6.203, 5.178, -11.44], [-0.141, 3.238, -11.387], [-3.025, 3.243, -11.362], [-9.491, 3.223, -11.343], [-6.222, 3.251, -11.323], [-7.805, 0.626, -10.492], [-1.589, 0.598, -10.404], [-7.833, 2.585, -10.505], [-11.08, 0.616, -10.399], [-4.677, 0.624, -10.414], [-11.12, 2.586, -10.497], [-4.636, 2.574, -10.467], [-1.576, 2.542, -10.294], [-7.849, 5.118, -8.662], [-7.862, 3.221, -8.666], [-1.576, 5.105, -8.604], [-4.698, 5.114, -8.628], [-11.034, 3.21, -8.652], [-11.03, 5.103, -8.61], [-4.695, 3.22, -8.635], [-1.572, 3.22, -8.534], [-9.432, 0.584, -7.738], [-6.286, 0.588, -7.729], [-0.004, 0.586, -7.694], [-3.143, 0.59, -7.694], [-9.435, 2.552, -7.757], [-6.288, 2.554, -7.748], [-12.566, 2.54, -7.685], [-3.163, 2.543, -7.682], [-6.291, 0.011, -5.912], [-6.29, 3.21, -5.918], [-3.146, 0.01, -5.891], [-3.148, 3.217, -5.882], [-12.582, 0.008, -5.888], [-12.578, 3.215, -5.885], [-9.433, 0.011, -5.914], [-9.438, 3.208, -5.924], [-7.864, 2.55, -4.994], [-7.864, 0.584, -4.994], [-4.718, 2.55, -4.994], [-4.718, 0.584, -4.994], [-1.573, 2.55, -4.994], [-1.573, 0.584, -4.994], [-11.009, 2.55, -4.994], [-11.009, 0.584, -4.994], [-4.718, 0.012, -3.178], [-4.718, 3.217, -3.178], [-1.573, 0.012, -3.178], [-1.573, 3.217, -3.178], [-11.009, 0.012, -3.178], [-11.009, 3.217, -3.178], [-7.864, 0.012, -3.178], [-7.864, 3.217, -3.178], [-6.291, 2.55, -2.27], [-6.291, 0.584, -2.27], [-3.145, 2.55, -2.27], [-3.145, 0.584, -2.27], [-12.582, 2.55, -2.27], [-12.582, 0.584, -2.27], [-9.436, 2.55, -2.27], [-9.436, 0.584, -2.27], [-3.145, 0.012, -0.454], [-3.145, 3.217, -0.454], [-12.582, 0.012, -0.454], [-12.582, 3.217, -0.454], [-9.436, 0.012, -0.454], [-9.436, 3.217, -0.454], [-6.291, 0.012, -0.454], [-6.291, 3.217, -0.454], [-4.718, 2.55, 0.454], [-4.718, 0.584, 0.454], [-1.573, 2.55, 0.454], [-1.573, 0.584, 0.454], [-11.009, 2.55, 0.454], [-11.009, 0.584, 0.454], [-7.864, 2.55, 0.454], [-7.864, 0.584, 0.454], [-1.573, 0.012, 2.27], [-1.573, 3.217, 2.27], [-11.009, 0.012, 2.27], [-11.009, 3.217, 2.27], [-7.864, 0.012, 2.27], [-7.864, 3.217, 2.27], [-4.718, 0.012, 2.27], [-4.718, 3.217, 2.27], [-3.145, 2.55, 3.178], [-3.145, 0.584, 3.178], [-12.582, 2.55, 3.178], [-12.582, 0.584, 3.178], [-9.436, 2.55, 3.178], [-9.436, 0.584, 3.178], [-6.291, 2.55, 3.178], [-6.291, 0.584, 3.178], [-12.582, 0.012, 4.994], [-12.582, 3.217, 4.994], [-9.436, 0.012, 4.994], [-9.436, 3.217, 4.994], [-6.291, 0.012, 4.994], [-6.291, 3.217, 4.994], [-3.145, 0.012, 4.994], [-3.145, 3.217, 4.994], [-1.575, 2.551, 5.893], [-1.573, 0.592, 5.879], [-11.003, 2.552, 5.906], [-11.005, 0.591, 5.882], [-7.864, 2.556, 5.936], [-7.862, 0.588, 5.909], [-4.723, 2.555, 5.914], [-4.721, 0.592, 5.893], [-1.577, 5.109, 7.679], [-10.981, 5.107, 7.684], [-4.743, 5.117, 7.706], [-7.856, 5.115, 7.737], [-1.581, 3.219, 7.707], [-11.0, 3.214, 7.723], [-4.73, 3.222, 7.733], [-7.868, 3.215, 7.765], [-12.572, 0.595, 8.536], [-3.148, 0.608, 8.558], [-0.005, 2.546, 8.597], [-9.438, 0.591, 8.617], [-3.15, 2.563, 8.631], [-6.286, 0.596, 8.646], [-6.289, 2.562, 8.705], [-9.449, 2.556, 8.706], [-12.51, 5.117, 10.299], [-3.199, 5.15, 10.333], [-9.433, 5.111, 10.428], [-0.023, 3.196, 10.404], [-6.28, 5.133, 10.486], [-3.157, 3.226, 10.448], [-6.279, 3.243, 10.519], [-9.499, 3.227, 10.531], [-1.55, 0.229, 11.191], [-11.02, 0.61, 11.255], [-7.876, 0.623, 11.297], [-4.677, 0.637, 11.293], [-7.874, 2.676, 11.52], [-4.723, 2.676, 11.586], [-11.096, 2.61, 11.602], [-1.566, 3.347, 11.565], [-1.258, 0.868, 12.995], [-11.175, 0.11, 13.141], [-4.261, 0.485, 13.195], [-8.046, 0.568, 13.228], [-12.574, 2.968, 13.655], [-4.16, 3.049, 13.857], [-8.081, 2.987, 13.85], [-9.439, 4.475, 13.937], [-6.137, 4.695, 14.519], [-2.225, 4.566, 14.573], [-10.391, 2.835, 14.735], [-6.12, 2.163, 14.858], [-2.152, 2.208, 14.908], [-10.335, 0.462, 15.329], [-4.165, 4.622, 15.934], [-12.64, 4.658, 15.723], [-8.201, 4.558, 15.898], [-4.115, 2.071, 16.432], [-12.41, 2.122, 16.244], [-8.367, 2.013, 16.309], [-2.005, 3.477, 17.014], [-10.414, 3.64, 17.117], [-6.229, 3.457, 17.053], [-2.0, 0.928, 17.463], [-10.483, 1.173, 17.528], [-6.242, 0.994, 17.458], [-4.065, 3.39, 18.471], [-12.568, 3.451, 18.395], [-8.314, 3.297, 18.464], [-4.107, 0.907, 18.843], [-12.548, 0.969, 18.908], [-8.354, 0.797, 18.801], [-2.037, 2.315, 19.525], [-10.407, 2.421, 19.69], [-6.24, 2.307, 19.609], [-2.003, -0.246, 20.103], [-10.651, -0.13, 20.012], [-6.038, -0.209, 19.938]]}}, {"contact_face": "(100)", "contact_strains_percent": [5.5, 3.9], "area_angstrom2": 64.1, "formula": "Al32Ga35N70Ni27Ti29", "electron_barrier_eV": 2.19, "hole_barrier_eV": 2.0, "interface_energy_J_per_m2": -0.17, "rough_electron_barrier_at_the_opposite_face_eV": 1.25, "k_mesh": [6, 2, 1], "largest_force_eV_per_angstrom": 0.064, "relaxation_settled": true, "thickest_mixed_layer_angstrom": 0.9, "contact_atoms": 56, "contact_atoms_over_3.6_angstrom_from_the_semiconductors": 28, "structure_from_the_learned_potential": {"lattice_angstrom": [[0.0, 5.098, 0.0], [-12.582, 0.0, 0.0], [-5.234, 0.679, 35.66]], "species": ["Ni", "Ni", "Ni", "Ti", "Ti", "Ni", "Ni", "Ni", "Ti", "Ti", "Ti", "Ti", "N", "Ga", "Ti", "Ga", "N", "Ti", "N", "N", "N", "N", "N", "Al", "N", "N", "Al", "Al", "Al", "N", "N", "Ga", "N", "Ga", "Ga", "N", "Ga", "Al", "N", "Al", "N", "Al", "N", "Al", "N", "Ga", "N", "Ga", "N", "Ga", "N", "Ga", "N", "Al", "N", "Al", "N", "Al", "N", "Al", "N", "Ga", "N", "Ga", "N", "Ga", "N", "Ga", "N", "Al", "N", "Al", "N", "Al", "N", "Al", "N", "Ga", "N", "Ga", "N", "Ga", "N", "Ga", "N", "Al", "N", "Al", "N", "Al", "N", "Al", "N", "Ga", "N", "Ga", "N", "Ga", "N", "Ga", "N", "Al", "N", "Al", "N", "Al", "N", "Al", "N", "Ga", "N", "Ga", "N", "Ga", "N", "Ga", "N", "Al", "Al", "Al", "Al", "N", "N", "N", "N", "N", "Ga", "N", "N", "N", "Ga", "Ga", "Ga", "Al", "N", "Al", "Al", "Al", "N", "N", "N", "N", "N", "N", "N", "Ga", "Ga", "Ga", "Ga", "Ga", "Ti", "Ti", "Ti", "Ni", "Ni", "Ni", "N", "Ti", "Ti", "Ti", "Ni", "Ni", "Ni", "Ni", "Ni", "Ni", "Ti", "Ti", "Ti", "Ti", "Ti", "Ti", "Ni", "Ni", "Ni", "Ni", "Ni", "Ni", "Ti", "Ti", "Ti", "Ti", "Ti", "Ti", "Ni", "Ni", "Ni", "Ni", "Ni", "Ni", "Ti", "Ti", "Ti"], "cartesian_positions_angstrom": [[-9.274, 4.506, -13.877], [-5.433, 0.553, -13.697], [-0.848, 5.524, -13.711], [-5.364, 3.097, -13.283], [-0.862, 3.008, -13.155], [-9.48, 2.75, -12.364], [-11.344, 4.133, -12.819], [-3.15, 2.923, -12.292], [-3.075, 0.257, -11.648], [-9.488, 0.425, -11.525], [-6.261, 5.16, -11.433], [-0.032, 0.48, -11.409], [-6.21, 3.206, -11.37], [-7.959, 2.637, -10.581], [-11.158, 2.769, -10.619], [-1.532, 2.634, -10.54], [-7.842, 0.578, -10.424], [-4.65, 2.582, -10.457], [-4.687, 0.6, -10.387], [-1.658, 0.489, -10.367], [-10.997, 0.798, -10.316], [-11.016, 3.274, -8.714], [-7.866, 3.207, -8.706], [-7.865, 5.1, -8.608], [-1.581, 3.187, -8.652], [-4.697, 3.214, -8.63], [-11.008, 0.071, -8.569], [-1.585, 5.077, -8.568], [-4.706, 5.11, -8.563], [-6.294, 0.577, -7.715], [-9.424, 0.599, -7.707], [-9.433, 2.564, -7.753], [-12.592, 0.591, -7.698], [-12.582, 2.552, -7.734], [-6.321, 2.539, -7.73], [-3.144, 0.571, -7.685], [-3.119, 2.522, -7.693], [-6.292, 0.006, -5.88], [-6.294, 3.208, -5.934], [-3.145, 0.003, -5.865], [-3.144, 3.21, -5.912], [-12.581, 0.008, -5.875], [-12.58, 3.212, -5.931], [-9.434, 0.012, -5.881], [-9.437, 3.214, -5.94], [-7.864, 2.55, -4.994], [-7.864, 0.584, -4.994], [-4.718, 2.55, -4.994], [-4.718, 0.584, -4.994], [-1.573, 2.55, -4.994], [-1.573, 0.584, -4.994], [-11.009, 2.55, -4.994], [-11.009, 0.584, -4.994], [-4.718, 0.012, -3.178], [-4.718, 3.217, -3.178], [-1.573, 0.012, -3.178], [-1.573, 3.217, -3.178], [-11.009, 0.012, -3.178], [-11.009, 3.217, -3.178], [-7.864, 0.012, -3.178], [-7.864, 3.217, -3.178], [-6.291, 2.55, -2.27], [-6.291, 0.584, -2.27], [-3.145, 2.55, -2.27], [-3.145, 0.584, -2.27], [-12.582, 2.55, -2.27], [-12.582, 0.584, -2.27], [-9.436, 2.55, -2.27], [-9.436, 0.584, -2.27], [-3.145, 0.012, -0.454], [-3.145, 3.217, -0.454], [-12.582, 0.012, -0.454], [-12.582, 3.217, -0.454], [-9.436, 0.012, -0.454], [-9.436, 3.217, -0.454], [-6.291, 0.012, -0.454], [-6.291, 3.217, -0.454], [-4.718, 2.55, 0.454], [-4.718, 0.584, 0.454], [-1.573, 2.55, 0.454], [-1.573, 0.584, 0.454], [-11.009, 2.55, 0.454], [-11.009, 0.584, 0.454], [-7.864, 2.55, 0.454], [-7.864, 0.584, 0.454], [-1.573, 0.012, 2.27], [-1.573, 3.217, 2.27], [-11.009, 0.012, 2.27], [-11.009, 3.217, 2.27], [-7.864, 0.012, 2.27], [-7.864, 3.217, 2.27], [-4.718, 0.012, 2.27], [-4.718, 3.217, 2.27], [-3.145, 2.55, 3.178], [-3.145, 0.584, 3.178], [-12.582, 2.55, 3.178], [-12.582, 0.584, 3.178], [-9.436, 2.55, 3.178], [-9.436, 0.584, 3.178], [-6.291, 2.55, 3.178], [-6.291, 0.584, 3.178], [-12.582, 0.012, 4.994], [-12.582, 3.217, 4.994], [-9.436, 0.012, 4.994], [-9.436, 3.217, 4.994], [-6.291, 0.012, 4.994], [-6.291, 3.217, 4.994], [-3.145, 0.012, 4.994], [-3.145, 3.217, 4.994], [-1.576, 2.551, 5.89], [-1.576, 0.588, 5.894], [-11.005, 2.55, 5.889], [-11.006, 0.588, 5.892], [-7.863, 2.558, 5.906], [-7.862, 0.591, 5.907], [-4.719, 2.559, 5.913], [-4.721, 0.589, 5.913], [-10.996, 5.104, 7.69], [-1.579, 5.104, 7.692], [-7.857, 5.118, 7.715], [-4.725, 5.116, 7.724], [-10.997, 3.213, 7.708], [-1.586, 3.212, 7.712], [-7.862, 3.224, 7.737], [-4.722, 3.218, 7.753], [-12.577, 0.582, 8.572], [0.0, 2.539, 8.577], [-9.432, 0.593, 8.618], [-3.145, 0.586, 8.623], [-6.296, 0.601, 8.654], [-9.436, 2.558, 8.638], [-3.138, 2.551, 8.647], [-6.301, 2.568, 8.659], [-12.566, 5.083, 10.341], [-12.577, 3.202, 10.373], [-9.426, 5.118, 10.406], [-3.138, 5.106, 10.412], [-6.304, 5.147, 10.462], [-9.458, 3.228, 10.464], [-3.119, 3.22, 10.485], [-6.318, 3.256, 10.493], [-1.548, 0.591, 11.263], [-11.012, 0.597, 11.256], [-4.708, 0.609, 11.327], [-7.878, 0.655, 11.373], [-11.058, 2.559, 11.42], [-4.73, 2.661, 11.433], [-1.516, 2.616, 11.451], [-7.895, 2.701, 11.497], [-10.983, 4.818, 13.013], [-1.25, 0.256, 13.15], [-4.509, 0.583, 13.268], [-8.103, 0.59, 13.328], [-0.056, 3.098, 13.437], [-4.251, 3.047, 13.682], [-8.527, 3.362, 13.773], [-3.004, 4.568, 13.889], [-6.339, 2.804, 14.464], [-10.544, 2.494, 14.452], [-2.06, 2.861, 14.572], [-6.294, 0.286, 15.038], [-10.227, 5.191, 15.148], [-2.137, 0.398, 15.371], [0.036, 1.613, 15.552], [-8.348, 1.709, 15.759], [-4.232, 1.798, 15.842], [0.107, 4.281, 16.001], [-4.203, 4.344, 16.046], [-8.304, 4.275, 16.177], [-10.447, 1.665, 17.126], [-1.966, 1.88, 17.176], [-6.286, 1.668, 17.141], [-10.422, 4.185, 17.587], [-2.008, 4.28, 17.524], [-6.23, 4.194, 17.571], [-8.342, 0.584, 18.284], [0.096, 0.59, 18.118], [-4.146, 0.563, 18.135], [-8.33, 3.163, 18.772], [0.084, 3.166, 18.772], [-4.14, 3.087, 18.713], [-10.482, 0.41, 19.692], [-2.025, 0.646, 19.536], [-6.207, 0.387, 19.665], [-10.426, 2.985, 20.06], [-2.018, 3.263, 20.053], [-6.202, 2.989, 20.117], [-8.305, 4.576, 21.032], [0.164, 4.568, 20.83], [-4.151, 4.657, 20.574], [-8.337, 1.985, 21.283], [-0.457, 2.085, 21.578], [-3.718, 2.114, 21.601]]}, "structure_relaxed_in_r2scan": {"lattice_angstrom": [[0.0, 5.098, 0.0], [-12.582, 0.0, 0.0], [-5.241, 0.658, 35.606]], "species": ["Ni", "Ni", "Ni", "Ti", "Ti", "Ni", "Ni", "Ni", "Ti", "Ti", "Ti", "Ti", "N", "Ga", "Ti", "Ga", "N", "Ti", "N", "N", "N", "N", "N", "Al", "N", "N", "Al", "Al", "Al", "N", "N", "Ga", "N", "Ga", "Ga", "N", "Ga", "Al", "N", "Al", "N", "Al", "N", "Al", "N", "Ga", "N", "Ga", "N", "Ga", "N", "Ga", "N", "Al", "N", "Al", "N", "Al", "N", "Al", "N", "Ga", "N", "Ga", "N", "Ga", "N", "Ga", "N", "Al", "N", "Al", "N", "Al", "N", "Al", "N", "Ga", "N", "Ga", "N", "Ga", "N", "Ga", "N", "Al", "N", "Al", "N", "Al", "N", "Al", "N", "Ga", "N", "Ga", "N", "Ga", "N", "Ga", "N", "Al", "N", "Al", "N", "Al", "N", "Al", "N", "Ga", "N", "Ga", "N", "Ga", "N", "Ga", "N", "Al", "Al", "Al", "Al", "N", "N", "N", "N", "N", "Ga", "N", "N", "N", "Ga", "Ga", "Ga", "Al", "N", "Al", "Al", "Al", "N", "N", "N", "N", "N", "N", "N", "Ga", "Ga", "Ga", "Ga", "Ga", "Ti", "Ti", "Ti", "Ni", "Ni", "Ni", "N", "Ti", "Ti", "Ti", "Ni", "Ni", "Ni", "Ni", "Ni", "Ni", "Ti", "Ti", "Ti", "Ti", "Ti", "Ti", "Ni", "Ni", "Ni", "Ni", "Ni", "Ni", "Ti", "Ti", "Ti", "Ti", "Ti", "Ti", "Ni", "Ni", "Ni", "Ni", "Ni", "Ni", "Ti", "Ti", "Ti"], "cartesian_positions_angstrom": [[-9.248, 4.427, -13.859], [-5.467, 0.625, -13.678], [-0.882, 5.491, -13.667], [-5.424, 3.115, -13.274], [-0.855, 2.956, -13.126], [-9.498, 2.639, -12.382], [-11.34, 4.065, -12.816], [-3.164, 3.057, -12.276], [-3.079, 0.3, -11.608], [-9.492, 0.36, -11.514], [-6.237, 5.213, -11.428], [-0.027, 0.366, -11.392], [-6.241, 3.24, -11.382], [-7.998, 2.648, -10.6], [-11.148, 2.731, -10.652], [-1.515, 2.658, -10.546], [-7.839, 0.562, -10.416], [-4.678, 2.643, -10.487], [-4.681, 0.654, -10.377], [-1.661, 0.559, -10.337], [-11.008, 0.76, -10.316], [-11.016, 3.255, -8.703], [-7.866, 3.204, -8.691], [-7.863, 5.098, -8.619], [-1.579, 3.206, -8.632], [-4.693, 3.241, -8.618], [-11.009, 0.045, -8.574], [-1.587, 5.091, -8.569], [-4.702, 5.13, -8.576], [-6.292, 0.588, -7.709], [-9.426, 0.597, -7.702], [-9.441, 2.56, -7.766], [-12.587, 0.594, -7.689], [-12.578, 2.553, -7.747], [-6.311, 2.549, -7.747], [-3.147, 0.592, -7.672], [-3.122, 2.542, -7.707], [-6.292, 0.01, -5.896], [-6.292, 3.21, -5.922], [-3.146, 0.007, -5.877], [-3.145, 3.213, -5.896], [-12.581, 0.009, -5.888], [-12.579, 3.211, -5.916], [-9.435, 0.011, -5.896], [-9.437, 3.21, -5.928], [-7.864, 2.55, -4.994], [-7.864, 0.584, -4.994], [-4.718, 2.55, -4.994], [-4.718, 0.584, -4.994], [-1.573, 2.55, -4.994], [-1.573, 0.584, -4.994], [-11.009, 2.55, -4.994], [-11.009, 0.584, -4.994], [-4.718, 0.012, -3.178], [-4.718, 3.217, -3.178], [-1.573, 0.012, -3.178], [-1.573, 3.217, -3.178], [-11.009, 0.012, -3.178], [-11.009, 3.217, -3.178], [-7.864, 0.012, -3.178], [-7.864, 3.217, -3.178], [-6.291, 2.55, -2.27], [-6.291, 0.584, -2.27], [-3.145, 2.55, -2.27], [-3.145, 0.584, -2.27], [-12.582, 2.55, -2.27], [-12.582, 0.584, -2.27], [-9.436, 2.55, -2.27], [-9.436, 0.584, -2.27], [-3.145, 0.012, -0.454], [-3.145, 3.217, -0.454], [-12.582, 0.012, -0.454], [-12.582, 3.217, -0.454], [-9.436, 0.012, -0.454], [-9.436, 3.217, -0.454], [-6.291, 0.012, -0.454], [-6.291, 3.217, -0.454], [-4.718, 2.55, 0.454], [-4.718, 0.584, 0.454], [-1.573, 2.55, 0.454], [-1.573, 0.584, 0.454], [-11.009, 2.55, 0.454], [-11.009, 0.584, 0.454], [-7.864, 2.55, 0.454], [-7.864, 0.584, 0.454], [-1.573, 0.012, 2.27], [-1.573, 3.217, 2.27], [-11.009, 0.012, 2.27], [-11.009, 3.217, 2.27], [-7.864, 0.012, 2.27], [-7.864, 3.217, 2.27], [-4.718, 0.012, 2.27], [-4.718, 3.217, 2.27], [-3.145, 2.55, 3.178], [-3.145, 0.584, 3.178], [-12.582, 2.55, 3.178], [-12.582, 0.584, 3.178], [-9.436, 2.55, 3.178], [-9.436, 0.584, 3.178], [-6.291, 2.55, 3.178], [-6.291, 0.584, 3.178], [-12.582, 0.012, 4.994], [-12.582, 3.217, 4.994], [-9.436, 0.012, 4.994], [-9.436, 3.217, 4.994], [-6.291, 0.012, 4.994], [-6.291, 3.217, 4.994], [-3.145, 0.012, 4.994], [-3.145, 3.217, 4.994], [-1.576, 2.551, 5.901], [-1.575, 0.591, 5.884], [-11.005, 2.55, 5.899], [-11.005, 0.591, 5.882], [-7.863, 2.557, 5.916], [-7.86, 0.593, 5.898], [-4.719, 2.559, 5.924], [-4.72, 0.592, 5.904], [-10.993, 5.109, 7.693], [-1.578, 5.111, 7.697], [-7.852, 5.124, 7.72], [-4.723, 5.126, 7.731], [-10.994, 3.218, 7.702], [-1.581, 3.218, 7.707], [-7.858, 3.229, 7.729], [-4.719, 3.227, 7.746], [-12.574, 0.59, 8.559], [0.005, 2.545, 8.594], [-9.426, 0.603, 8.604], [-3.142, 0.602, 8.612], [-6.292, 0.613, 8.649], [-9.434, 2.566, 8.651], [-3.134, 2.566, 8.663], [-6.298, 2.578, 8.673], [-12.553, 5.093, 10.346], [-12.564, 3.215, 10.374], [-9.42, 5.129, 10.41], [-3.129, 5.13, 10.421], [-6.296, 5.166, 10.483], [-9.455, 3.241, 10.459], [-3.11, 3.245, 10.481], [-6.313, 3.275, 10.486], [-1.532, 0.619, 11.24], [-11.004, 0.608, 11.241], [-4.694, 0.649, 11.321], [-7.878, 0.67, 11.361], [-11.045, 2.566, 11.454], [-4.726, 2.692, 11.444], [-1.509, 2.645, 11.475], [-7.893, 2.713, 11.505], [-10.962, 4.825, 12.989], [-1.281, 0.259, 13.12], [-4.462, 0.628, 13.258], [-8.102, 0.588, 13.311], [-0.031, 3.142, 13.429], [-4.305, 3.084, 13.701], [-8.521, 3.338, 13.764], [-2.99, 4.525, 13.771], [-6.366, 2.772, 14.524], [-10.553, 2.544, 14.473], [-2.062, 2.86, 14.517], [-6.313, 0.22, 14.995], [-10.223, 5.212, 15.116], [-2.198, 0.386, 15.308], [0.006, 1.639, 15.563], [-8.343, 1.695, 15.76], [-4.253, 1.77, 15.838], [0.067, 4.337, 15.953], [-4.22, 4.308, 16.041], [-8.336, 4.268, 16.162], [-10.446, 1.652, 17.108], [-2.0, 1.815, 17.142], [-6.301, 1.623, 17.13], [-10.448, 4.191, 17.538], [-2.033, 4.242, 17.46], [-6.249, 4.181, 17.559], [-8.364, 0.553, 18.255], [0.052, 0.559, 18.084], [-4.148, 0.522, 18.118], [-8.331, 3.136, 18.735], [0.081, 3.128, 18.719], [-4.181, 3.035, 18.672], [-10.496, 0.444, 19.662], [-2.05, 0.535, 19.523], [-6.202, 0.367, 19.654], [-10.404, 3.023, 19.983], [-2.056, 3.181, 19.957], [-6.231, 2.944, 20.059], [-8.34, 4.615, 20.954], [0.143, 4.538, 20.742], [-4.145, 4.558, 20.535], [-8.345, 2.02, 21.303], [-0.57, 2.087, 21.541], [-3.716, 2.0, 21.569]]}}], "notes_on_the_results": {"notes": ["in cell 1 one or more of the contact's atoms have at least four N neighbours, as in their nitride, which the mixed layer's thickness can miss; the barrier is that of this reacted interface", "in cell 1 the two interfaces together hold much more N than the semiconductor's formula gives, as the search could add and remove atoms; a real contact with less N to draw on could have another barrier", "in 2 of its 3 cells the two crystals have mixed, so the interface isn't abrupt: the barrier there is that of the mixed layer found, and not of the contact's own crystal and face, and the interface energy includes the heat of that reaction, as far as this thin cell and short search let it go", "the search could add or remove atoms at the chemical potentials given, as if from a reservoir, and the interface energy includes what that gained; had the two crystals been their only source, with pure elements left over or the alloy's proportions shifted, the same cells would give 0.14 J/m², or less if those elements reacted in turn"]}, "run_times": ["structure search with the learned potential PET-MAD, 6 runs (187 to 225 atoms): 957 to 1,258 s each on 16 vCPUs (AMD EPYC).", "r²SCAN relaxation in our DFT code, 3 runs (187 to 195 atoms): 513 to 707 s each on 16 vCPUs (AMD EPYC, Intel Xeon).", "r²SCAN single point in our DFT code (187 atoms): 2,019 s on 16 vCPUs (Intel Xeon).", "r²SCAN single point in our DFT code, 2 runs (193 to 195 atoms): 172 to 173 s each on 16 vCPUs (AMD EPYC)."]}